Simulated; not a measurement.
{"formula": "BaO", "space_group": "P6_3/mmc", "property": "point defect", "of": {"defect": "F on O's site"}, "method": {"name": "r²SCAN supercell at one k-point, searched from several starting structures in PBEsol, relaxed in VASP, given its energies by single points in our DFT code, corrected for its size, and set against HSE06's band edges", "program": "VASP 6.6.1 for the supercells' structures, with our DFT code for their energies, our DFT code for the band edges and the permittivity, and pydefect 0.10.1 for the correction", "known_error": "Twenty donors' levels were 0.15 eV from measured ones on average, but the seven deeper than 0.1 eV were 0.4 off and the worst 1.4; formation energies were 0.5 eV off for Schottky and Frenkel pairs, nearly all in halides, and a like calculation of neutral oxygen vacancies was 0.8 eV off. All those tests but the oxygen vacancies' had VASP's energies for the supercells, and not our DFT code's. The cells weren't relaxed again in our DFT code, which would usually change the energies only slightly."}, "notes": ["Charges from +1 to −1 were calculated, in a supercell of 48 atoms whose images lie 10.1 Å apart. There, at one mean-value k-point, away from Γ, VASP relaxed eight defect structures with PBEsol, and then, with r²SCAN, the best at each charge that the defect held. A relaxation stops, often at its first step in the second functional, once it is predicted to gain under 4 meV more in the first or 8 meV in the second, and that gain is counted. One that runs out of steps may have up to 50 meV left. The size correction (after Kumagai and Oba) uses a static permittivity of 16 to 38 by axis.", "The remaining notes are on the crystal's structure and ground state.", "A real form can lie above another if it is made at high pressure or temperature. DFT can also misrank two forms, as r²SCAN puts rutile above anatase, and hcp Co above bcc.", "The gap in r²SCAN is typically 20 to 30% too narrow, by our tests."], "caution": "Some of these results are doubtful; see the notes after them.", "structure": {"cell": {"a": 3.787, "c": 6.616}, "sites": [["Ba", "2c", "1/3", "2/3", 0.25], ["O", "2a", 0, 0, 0]], "relaxed_in": "r²SCAN", "starting_structure": "a calculated one from the Materials Project"}, "values": {"host_band_gap_eV": 3.81, "stable_charges": [1, 0], "further_charges_may_be_stable": true, "transition_levels": [{"charges": "+1/0", "above_valence_band_eV": 3.79, "below_conduction_band_eV": 0.02, "kind": "shallow donor"}], "formation_energy_with_fermi_level_at_valence_band_top_eV": {"+1": -3.08, "0": 0.71}, "formation_energy_with_fermi_level_in_mid_gap_eV": -1.18, "growth_for_these_energies": {"favours_the_defect": "most", "chemical_potentials_from_elements_at_0_K_eV": {"F": -6.23, "O": -5.4}, "in_equilibrium_with": ["solid BaF₂ from the Materials Project", "solid Ba₂O from our own calculations"]}}, "ground_state": {"method": "r²SCAN", "program": "our DFT code", "energy_above_hull_meV_per_atom": 15, "magnetic_order": "none"}, "notes_on_the_results": {"notes": ["Aligned by the mean electrostatic potential, HSE06's valence-band top lies 0.70 eV below r²SCAN's, and its conduction-band bottom 0.34 eV above r²SCAN's, whose gap is 2.77 eV with the supercell's settings. Unless it is said below, a deep level stays put while those edges move, so its depth changes by that edge's shift.", "The formation energies and levels are from single points in our DFT code with r²SCAN, at the same k-point, on the structures that VASP relaxed: the perfect cell's and the defect's at a charge of +1. The elements' energies are our DFT code's too, as the chemical potentials are. The structures, the spins, the orbitals that decide which states count and the band masses are VASP's. So are r²SCAN's own gap and band edges above.", "The level (+1/0) is shallow: no deeper state of its electron was found by a search that began in PBEsol, and a hydrogen-like model with a calculated band mass of 0.53 free-electron masses binds it by roughly 0.016 eV.", "At a charge of +1, it has 6 Ba at 2.83 Å and 2 O at 3.22 Å, where O had 6 Ba at 2.74 Å and 2 O at 3.31 Å.", "At a charge of −1 each of the search's usual starting structures that settled in PBEsol left the extra electrons in its conduction band, which lies too low, or just below it, in an orbital that reaches far from the defect. In the perfect supercell, the best of nine other k-points puts the lowest empty level 0.44 eV higher than the usual one does. So four distorted starting structures were relaxed again at that k-point, whose total energies can't be set against the usual one's. None gave a settled structure with those electrons localised below the usual k-point's conduction band. A DX centre isn't ruled out.", "F₂ and O₂ are taken as no richer than at 1000 K and 1 bar, and all else is at 0 K. With the Fermi level less than 3.08 eV above the valence-band top its energy is below zero, so it would form until it had pushed the Fermi level back.", "Only the nearest neighbours are listed, so longer bonds may be left out. HSE06 often makes so wide a gap too narrow, by a few tenths of an eV or, in the widest, by over 2 eV, so levels may lie further from one edge or both than is given, and one just inside the true gap may be missed. The edges' error also passes into the formation energies of charged states, and of those with a shallow or localised carrier.", "The remaining notes are on the crystal's structure and ground state.", "The crystal lies 15 meV per atom above another structure of this formula, a measured one (COD 9008599) in space group Fm-3m."]}, "run_times": {"this_property": ["Our DFT code, r²SCAN single point, 3 runs: from 4 s (4 atoms, 144 k-points) to 14 s (48 atoms, 1 k-point, charged cell) on 4 vCPUs (Intel Xeon), summing to 24 s.", "Our DFT code, HSE06 single point with band energies (4 atoms, 144 k-points, bands at 1 k-point): 7 s on 16 vCPUs (AMD EPYC).", "Our DFT code, r²SCAN single point with band energies (4 atoms, 320 k-points, bands at 4 k-points): 7 s on 4 vCPUs (Intel Xeon Platinum 8259CL).", "Our DFT code, r²SCAN DFPT Γ-point phonons, permittivity and Born charges with their ground state (4 atoms, 196 k-points, 196-point k-mesh for the density and further k-points of its own for the field's response): 15 s on 4 vCPUs (Intel Xeon 6975P-C).", "pydefect, finite-size charge corrections, 7 runs: 2 to 3 s each on 4 vCPUs (AMD EPYC), summing to 16 s.", "Its runs, timed or not, include those on the perfect crystal, and any on an element, but not those behind its hull of competing phases."]}}